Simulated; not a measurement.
{"formula": "Rh2ZnAl", "space_group": "Pmma", "property": "optical response and colour of a metal", "method": {"name": "r²SCAN", "program": "dft", "known_error": "In our tests on 21 metals, its reflectance near 633 nm missed the measured one by 4 percentage points in the median, but by 19 to 28 in copper, TiN and AuAl₂, and in an earlier test by 38 in VN."}, "notes": ["The spectrum is that of independent particles, without local fields or spin–orbit coupling. The free electrons' damping isn't calculated, but taken as 0.1 eV. The transitions between bands are smeared by 0.1 eV, and their lifetimes, which would smooth peaks and dips, are left out.", "A reflectance is a flat surface's at normal incidence, and the colour is that of its mirror reflection in daylight. They and ε are means over polarisations. The film is free-standing and has that mean ε, and the sunlight is AM1.5G. The sphere is far smaller than the wavelength, and a value for a range is a mean over photon energy.", "The lowest plasmon is taken as the first energy at which ε₁ rises through zero with an ε₂ under 2, or under 5 if that zero is sharp. The strongest peak of energy loss can lie far higher. Over 8 eV ε₁ often grazes zero, so the plasmon can be many eV wide, and another zero could have counted. Its energy hasn't been tested against measurement."], "structure": {"cell": {"a": 4.22, "b": 2.976, "c": 8.418}, "sites": [["Rh", "2e", 0.25, 0, 0.1206], ["Rh", "2e", 0.25, 0, 0.6317], ["Zn", "2f", 0.25, 0.5, 0.3783], ["Al", "2f", 0.25, 0.5, 0.8736]], "relaxed_in": "r²SCAN", "starting_structure": "a calculated one from the Alexandria database"}, "values": {"unscreened_plasma_energy_of_free_electrons_eV": 5.62, "least_unscreened_plasma_energy_over_polarisations_eV": 5.3, "polarisation_of_plasmon_and_onset": "none, as they are those of the mean ε", "lowest_plasmon_eV": 19.52, "interband_onset_eV": null, "reflectance_percent": {"450 nm": 50, "550 nm": 50, "633 nm": 51, "650 nm": 52}, "permittivity_at_633_nm": {"ε1": -0.55, "ε2": 16}, "interband_ε2": {"0.5 eV": 34, "0.75 eV": 21, "1 eV": 16, "1.25 eV": 16, "1.5 eV": 16, "2 eV": 16, "3 eV": 12, "5 eV": 4.1}, "plasmonic_quality_−ε1/ε2_at_633_nm": 0.03, "colour_CIELAB": {"L*": 76, "a*": 0, "b*": 1, "C*": 1}, "sunlight_absorbed_by_an_opaque_piece_percent": 42, "daylight_through_a_10_nm_film_percent": 28, "width_of_hyperbolic_range_eV": 0.0, "absorption_of_a_small_sphere_in_water_um2_per_um3": {"400 to 700 nm": 18, "700 to 1350 nm": 7.5}, "mean_interband_ε2_from_800_to_2500_nm": 19}, "ground_state": {"method": "r²SCAN", "program": "dft", "energy_above_hull_meV_per_atom": 6, "magnetic_order": "none"}, "notes_on_the_results": {"notes": ["The free electrons' plasma energy is 5.62 eV (5.7 along a, 5.9 along b and 5.3 along c). The mean ε₁ first rises through zero at 4.67 eV, but with an ε₂ of 4.8 that is too damped to count as a plasmon. With such a loss a zero counts only if its width is under a fifth of its energy, and this one's width is 3.41 eV. The lowest zero that is sharp, or has little loss, is the plasmon at 19.52 eV.", "Up to 8 eV, the mean ε₂ of the transitions between bands has a local peak of 8.3 at 6.2 eV. It is already over 1 at 0.3 eV, the lowest energy that is looked at, so no onset is given. A clear window, in which it stays under 1 just above the plasmon, is looked for only where the plasmon lies under 5 eV.", "Between 0.5 and 5 eV, a small sphere of it in water absorbs with its most prominent peak at 4.55 eV, where its cross-section for each volume is 69 μm² per μm³ and ε is −0.47 + 5.2i. The sphere's plasmon needs ε₁ near −3.5 and a small ε₂.", "From 1.95 eV to 2.55 eV, ε₁ is negative for one polarisation and positive for another. But to count as hyperbolic it has to be larger in size than ε₂ in both, and no such range is 0.05 eV wide. Within that stretch it comes nearest at 2.44 eV, where ε is −2.4 + 15i along a, −0.48 + 15i along b and 0.73 + 14i along c.", "The remaining notes are on the crystal's structure and ground state.", "The crystal lies 6 meV per atom above another structure of this formula, one from OQMD in space group P4/mmm."]}, "run_times": {"this_property": ["r²SCAN single point with independent-particle optics (8 atoms, 576 k-points, 288-point k-mesh for the optics, 104 bands, k·p interpolation between the k-points): 89 s on 4 vCPUs (Intel Xeon)."]}}